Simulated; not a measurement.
{"formula": "CsSrNp2O7", "space_group": "P4/mmm", "property": "refractive index and optical absorption", "method": {"name": "r²SCAN by independent particles, moved to HSE06's gap, without excitons, local fields, phonons or spin–orbit coupling", "program": "dft", "known_error": "In our test on PbTe, whose gap spin–orbit coupling nearly closes, this method falsely made it a solar cell of 28% efficiency."}, "notes": ["Spin–orbit coupling, which is left out, splits a partly filled f shell, and may change the gap and this spectrum markedly.", "The onsets share the error of HSE06's gap. We have no test on such magnets, and in our tests on four magnetic dioxides of actinides HSE06 missed the measured gap by 0.3 eV on average.", "The remaining notes are on the crystal's structure and ground state.", "A partly filled 5f shell has several states in r²SCAN, and a calculation can end in one that is up to 0.1 eV per atom above the lowest, with another gap and another ranking of the magnetic orders.", "The ground state's moments on neptunium are the spins alone, without the orbital moments that spin–orbit coupling brings. The real moments on neptunium, and their order, may be quite different, or they may vanish.", "r²SCAN puts the filled 5f levels of neptunium too high and the empty ones too low, so the real gap may be much wider than r²SCAN's, as it was by 1.5 to 2 eV in our tests of three dioxides.", "The ground state's two gaps alone don't show whether spin–orbit coupling has inverted the bands.", "With spin–orbit coupling a gap in r²SCAN is usually too narrow, unless the bands are inverted, so it needn't be nearer the real one than the gap without.", "r²SCAN can choose the wrong magnetic order, or give one to a crystal that really has none."], "caution": "Some of these results are doubtful; see the notes after them.", "values": {"refractive_index_at_long_wavelengths": 2.11, "electronic_permittivity": 4.44, "refractive_index_at_589_nm": 2.41, "refractive_index_at_589_nm_by_polarisation": {"across c": 2.56, "along c": 2.09}, "birefringence_at_long_wavelengths": 0.131, "birefringence_at_589_nm": 0.471, "abbe_number": null, "onset_of_direct_absorption_at_1_per_μm_eV": 2.32, "onset_above_band_gap_eV": 0.07, "onset_of_direct_absorption_at_10_per_μm_eV": 2.36, "direct_absorption_at_589_nm_per_μm": 0, "efficiency_of_an_ideal_solar_cell_0.5_μm_thick_by_direct_absorption_percent": 14.9}, "structure": {"cell": {"a": 4.265, "c": 10.965}, "sites": [["Cs", "1a", 0, 0, 0], ["Sr", "1b", 0, 0, 0.5], ["Np", "2h", 0.5, 0.5, 0.3073], ["O", "1d", 0.5, 0.5, 0.5], ["O", "2h", 0.5, 0.5, 0.1367], ["O", "4i", 0, 0.5, 0.3369]], "relaxed_in": "r²SCAN", "starting_structure": "a calculated one from the Alexandria database"}, "ground_state": {"method": "r²SCAN", "program": "dft", "energy_above_hull_meV_per_atom": 96, "magnetic_order": "ferromagnetic"}, "notes_on_the_results": {"notes": ["Spin–orbit coupling takes much of r²SCAN's gap, so this spectrum, which lacks it, may be far from the real one.", "Every transition is moved up by 1.82 eV, which makes the least direct gap 2.32 eV, as in HSE06. The band gap in HSE06 is 2.25 eV, and without phonons nothing is absorbed between the two.", "The transition across r²SCAN's least direct gap is weak: its Kane energy 2|p|²/m is 0.12 eV, as a mean over polarisations (0.18 across c and 0.00 along c). Several states lie at each end, and the Kane energy is summed over those at one end. The first transition at that point whose mean Kane energy is 1 eV or more lies 2.46 eV higher. But absorption is strong just above that gap, so the transition across the least direct gap doesn't describe the edge.", "Some polarisation reaches 1 per μm at 2.32 eV, and at 2.47 eV all of them do, a spread of 0.15 eV. By axis, it is first reached at 2.32 eV across c and 2.47 eV along c.", "Up to 9 eV, the mean ε₂, smoothed by 0.1 eV, has peaks of 4.3 at 2.5 eV, 2.3 at 3.1 eV, 3.8 at 6.1 eV and 3.7 at 7.6 eV.", "The mean index doesn't rise from 656 nm to 486, where it is 2.29 and 2.24, so it has no Abbe number.", "Sunlight (AM1.5G) offers 9.7 mA/cm² above the band gap of 2.25 eV, of which a film 500 nm thick on a mirror, with no reflection at its front, absorbs 8.3 by direct transitions. With only the radiative loss of a perfect absorber with that gap, a film's efficiency would be 14.9%. That is as uncertain as the absorption near the edge.", "The shift exceeds the gap that it corrects, so the strength of the absorption near the edge is uncertain. Where that absorption is strong, the index is uncertain too, even at long wavelengths. In a magnet one shift for all transitions is crude, and those within an ion's own shell, which colour many such crystals, are missing. Its magnetic order, with its orbitals, has less symmetry than the given structure, and so adds to any difference between polarisations. Domains, or warmth, would average that part out. With Np, spin–orbit coupling could lower the edge by anything from almost nothing to about 1.2 eV, and no value from this spectrum is corrected for that. If p, d or f levels of Np form a band edge, spin–orbit coupling mixes them, which can brighten a weak or forbidden transition, though not one that parity forbids, and can shrink the spread between polarisations. r²SCAN misplaces the f levels of Np, so the transitions from or to them are unreliable.", "The remaining notes are on the crystal's structure and ground state.", "In its magnetic order, a distortion shifts atoms by up to 0.06 Å, which is averaged out in the structure that is given."]}, "run_times": {"this_property": ["HSE06 single point with band energies, 2 runs (22 atoms, 25 k-points, bands at 6 k-points, spin-polarised): 6.7 to 19 min each on 16 vCPUs (Intel Xeon).", "PBEsol+U single point, 2 runs (22 atoms, 9 k-points, spin-polarised): 35 to 54 s each on 4 vCPUs (Intel Xeon).", "PBEsol+U search for the lowest filling of the orbitals (22 atoms, 9 k-points, spin-polarised, light settings): 7.1 min on 4 vCPUs (Intel Xeon).", "r²SCAN single point with independent-particle optics, 2 runs (22 atoms, 100 k-points, spin-polarised): 66 s (1 k-point for the optics, 89 empty bands) and 10 min (137 empty bands, k·p interpolation between the k-points) on 16 vCPUs (Intel Xeon).", "Together these used 10 vCPU-hours."]}}